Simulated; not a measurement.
{"material": "amorphous SiO₂/largely crystalline HfO₂ with an oxide layer of 50% Ca and 50% V", "family": "dipole layers between amorphous silica and largely crystalline hafnia", "design": {"dopant": "V", "codopant": "Ca", "share": 50}, "added_cations_1e14_per_cm2": {"Ca": 3.63, "V": 3.63}, "method": "Learned potentials made this structure. NEP89 quenched the two films, and PET-MAD relaxed them, and then, with every mass set to 25 u, melted the middle of the stack at 5000 K, held it at 3200 K for 4.5 ps, cooled it to 1400 K in 9 ps and then to 100 K, and relaxed it. r²SCAN at 500 eV (PAW, Γ point, dipole correction) then relaxed it for up to 12 steps, towards 0.12 eV/Å. Atoms tagged 0 stayed where the potentials put them, and those tagged 2 moved as one body. The undoped stacks' and crystalline oxides' values were calculated beforehand in the DFT code, with the same PAW files. A threshold shift is the vacuum step of a blank, which is the same stack with a layer of HfO₂, less this stack's.", "check_against_measurements": "This method missed its check: for six elements, differences between mean shifts were 0.32 V off, where 0.25 was allowed and predicting no change gives 0.44. That supports a large change's direction, and not its size. The other quantities are unchecked. No measured shift was compared for Ca. No measured shift was compared for V.", "limits": "There is no silicon channel, gate metal or fixed charge, and the layer was put at the interface by hand. The potentials have no explicit long-range electrostatics. PET-MAD's energies favour large dipoles more than r²SCAN's do, so it probably exaggerates differences between layers. The slab's free faces can set its gap. The melt's height is fixed by an assumed volume for each oxide, which the added thickness mostly repeats.", "note": "This is one small glass. Its step scatters from glass to glass by 0.6 to 1.2 V, depending on the layer, so only the mean of many is a prediction. A state's shares are as the DFT code divides it among the atoms, and another division would give other shares.", "zero_of_the_shifts": "The blank only adds HfO₂ to HfO₂, which should shift nothing, yet its vacuum step lies 0.26 ± 0.05 V from that of the stack with no layer, for an unknown cause. So the zero of these shifts is unsure by about that much, and those from the blank were mostly more negative than the measured ones.", "threshold_shift_of_all_cells_V": {"mean": -0.454, "standard_error": 0.074, "cells": 126, "mean_from_the_stack_with_no_layer": -0.197}, "r2SCAN": {"vacuum_step_hafnia_less_silica_eV": -1.206, "slab_gap_eV": 2.144, "highest_filled_state_shares": {"O": 0.95, "Si": 0.0, "Hf": 0.05, "Ca": 0.0, "V": 0.0}, "lowest_empty_state_shares": {"O": 0.24, "Si": 0.0, "Hf": 0.02, "Ca": 0.0, "V": 0.74}, "threshold_shift_V": 0.208, "largest_force_left_eV_per_angstrom": 0.063, "dopants": {"Ca": {"effective_coordination_number": 4.77, "oxygen_bond_angstrom": 2.359, "share_of_its_oxygens_on_Si": 0.26, "share_of_its_oxygens_on_Hf": 0.63}, "V": {"effective_coordination_number": 3.73, "oxygen_bond_angstrom": 1.717, "share_of_its_oxygens_on_Si": 0.07, "share_of_its_oxygens_on_Hf": 0.57}}, "Si_O_Si_bridges": 46, "oxygens_on_one_Si": 5, "O_O_bonds": 0}, "structure_from_the_learned_potentials": {"cell_angstrom": [10.5, 10.5, 30.0], "elements": "O O Si Si Si Si O Si O O O Si O O O O O O O O Si Si Si Si O O O O O O O Si O O O O O O Si O Si O O O Si Si Si Si O O Si Si Si O O O Si O O O O O O Si Si Si O O O O O O Hf O O O Hf O Hf O O Hf Hf O Hf O O O O Hf O Hf Hf O O O O O O O O O O O O O O O O Hf O O Hf Hf O Hf O O O O Hf Hf Hf O Hf Hf Hf Hf O O O O O O Hf O O O O Hf Hf O O Hf Ca Ca O O Ca V O O O O O O O Ca V V V O O O O O", "tags": "0100001111100111010100100100001000100110110110111110111110110001001100001121112222212221222111221122212121111112122221121212122112112221121121211111111111111111111111", "positions_angstrom": [[1.488, 1.186, 7.267], [3.66, 1.503, 10.211], [5.208, 3.607, 6.611], [2.001, 6.512, 8.832], [0.108, 1.765, 7.961], [2.524, 10.424, 7.041], [9.686, 1.285, 12.05], [7.909, 1.612, 12.069], [5.4, 9.461, 13.04], [3.327, 0.447, 12.612], [6.258, 2.006, 12.31], [10.142, 4.735, 8.261], [2.964, 9.984, 8.56], [1.062, 10.212, 11.197], [4.45, 9.582, 10.604], [5.769, 7.867, 20.698], [0.076, 7.246, 5.467], [3.52, 8.58, 19.837], [6.92, 10.474, 6.479], [7.704, 8.374, 13.585], [5.449, 0.636, 6.813], [6.545, 5.991, 6.752], [5.971, 5.559, 11.951], [3.738, 6.014, 6.476], [5.057, 3.62, 8.227], [6.819, 3.685, 9.878], [7.717, 6.801, 5.996], [5.443, 2.107, 6.134], [2.614, 6.814, 5.643], [1.752, 9.341, 6.109], [2.498, 6.911, 10.296], [5.653, 4.68, 9.29], [9.348, 0.839, 7.452], [1.266, 7.563, 7.835], [6.877, 8.57, 11.004], [9.539, 5.99, 7.44], [3.376, 6.123, 8.061], [3.1, 8.297, 12.465], [8.087, 4.253, 10.685], [9.103, 8.836, 6.582], [4.041, 9.579, 12.18], [0.169, 1.661, 9.556], [10.342, 3.314, 7.481], [8.411, 3.221, 11.887], [5.331, 2.91, 13.237], [9.23, 7.217, 6.396], [3.132, 1.799, 11.727], [6.487, 8.34, 12.566], [4.987, 5.294, 10.639], [9.263, 4.513, 9.619], [0.45, 1.23, 11.088], [4.172, 0.146, 9.438], [2.15, 7.169, 11.841], [5.755, 4.503, 13.164], [7.524, 5.594, 11.438], [0.616, 7.61, 11.852], [0.04, 9.12, 11.882], [7.96, 9.428, 8.676], [1.576, 2.24, 11.684], [7.62, 0.6, 10.791], [6.523, 4.466, 6.185], [3.907, 4.44, 6.048], [3.986, 0.092, 6.293], [7.919, 9.586, 10.294], [1.427, 7.761, 6.219], [8.323, 10.082, 7.25], [5.633, 6.963, 12.63], [2.158, 5.855, 12.847], [5.176, 6.732, 6.285], [1.083, 5.178, 8.872], [6.45, 5.825, 8.403], [5.37, 0.556, 8.432], [7.399, 1.492, 20.297], [9.761, 9.586, 17.747], [7.55, 4.283, 22.71], [2.236, 0.494, 20.894], [9.491, 1.277, 17.337], [4.3, 6.265, 19.017], [7.551, 8.064, 24.089], [0.556, 6.818, 22.508], [4.051, 4.289, 22.72], [5.801, 5.4, 22.994], [4.049, 8.067, 24.095], [0.295, 1.058, 19.045], [5.801, 0.156, 23.002], [0.551, 4.288, 22.72], [9.3, 1.518, 24.482], [5.718, 3.852, 17.714], [2.3, 1.523, 24.49], [4.05, 2.819, 24.113], [5.801, 1.52, 24.48], [7.478, 6.662, 20.349], [7.722, 8.866, 17.662], [5.693, 5.382, 20.838], [2.301, 9.215, 24.526], [2.3, 3.968, 24.533], [0.999, 6.217, 18.205], [10.255, 9.419, 13.419], [9.297, 3.964, 24.531], [0.553, 9.542, 22.71], [4.043, 1.57, 22.527], [5.858, 0.224, 20.909], [2.299, 6.773, 24.473], [3.147, 4.064, 17.754], [7.549, 1.566, 22.524], [8.33, 8.414, 19.665], [0.657, 3.963, 19.549], [0.714, 8.189, 19.915], [8.244, 3.021, 19.269], [7.696, 4.172, 17.767], [3.061, 8.843, 17.116], [4.039, 6.818, 22.509], [8.663, 9.915, 14.48], [0.552, 8.065, 24.094], [5.803, 9.211, 24.521], [2.301, 0.161, 23.007], [7.551, 9.538, 22.703], [9.274, 5.774, 20.838], [1.21, 7.284, 15.022], [4.049, 9.542, 22.71], [9.98, 9.648, 19.734], [0.55, 2.818, 24.114], [1.195, 4.307, 17.588], [9.302, 6.768, 24.462], [1.062, 2.186, 20.472], [9.301, 5.399, 22.994], [2.3, 5.405, 22.998], [4.124, 1.124, 20.395], [5.566, 2.588, 20.055], [5.804, 3.965, 24.532], [7.733, 0.413, 18.593], [8.066, 2.543, 16.511], [5.799, 6.771, 24.46], [0.552, 1.57, 22.527], [7.55, 2.816, 24.11], [2.515, 5.739, 20.88], [9.164, 0.504, 20.973], [9.299, 9.209, 24.52], [7.41, 10.057, 16.123], [0.696, 6.202, 20.2], [9.302, 0.155, 23.003], [4.279, 0.414, 18.434], [7.549, 6.812, 22.506], [4.454, 4.183, 19.344], [9.605, 2.607, 14.475], [4.439, 4.466, 15.873], [9.916, 5.37, 14.297], [3.861, 2.974, 12.527], [0.914, 8.14, 17.114], [4.312, 7.062, 20.515], [9.945, 0.61, 15.558], [5.186, 2.618, 14.831], [9.341, 9.084, 10.823], [2.989, 2.832, 20.132], [7.996, 1.081, 13.678], [9.508, 5.076, 16.904], [1.909, 4.775, 15.447], [6.094, 1.379, 16.476], [4.146, 9.179, 18.297], [1.178, 5.825, 14.33], [8.817, 5.999, 15.655], [7.301, 5.365, 15.661], [5.721, 8.62, 17.875], [8.806, 7.65, 16.224], [0.265, 2.746, 16.826], [7.448, 6.059, 18.496]]}, "structure_after_r2SCAN": {"cell_angstrom": [10.5, 10.5, 30.0], "elements": "O O Si Si Si Si O Si O O O Si O O O O O O O O Si Si Si Si O O O O O O O Si O O O O O O Si O Si O O O Si Si Si Si O O Si Si Si O O O Si O O O O O O Si Si Si O O O O O O Hf O O O Hf O Hf O O Hf Hf O Hf O O O O Hf O Hf Hf O O O O O O O O O O O O O O O O Hf O O Hf Hf O Hf O O O O Hf Hf Hf O Hf Hf Hf Hf O O O O O O Hf O O O O Hf Hf O O Hf Ca Ca O O Ca V O O O O O O O Ca V V V O O O O O", "tags": "0100001111100111010100100100001000100110110110111110111110110001001100001121112222212221222111221122212121111112122221121212122112112221121121211111111111111111111111", "positions_angstrom": [[1.488, 1.186, 7.267], [3.622, 1.494, 10.213], [5.208, 3.607, 6.611], [2.001, 6.512, 8.832], [0.108, 1.765, 7.961], [2.524, 10.424, 7.041], [9.726, 0.968, 12.142], [7.85, 1.577, 12.069], [5.408, 9.452, 13.027], [3.314, 0.415, 12.614], [6.246, 2.06, 12.164], [10.142, 4.735, 8.261], [2.964, 9.984, 8.56], [1.087, 10.06, 10.982], [4.48, 9.597, 10.602], [6.821, 7.835, 20.338], [0.076, 7.246, 5.467], [4.541, 8.514, 19.474], [6.92, 10.474, 6.479], [7.843, 8.67, 13.441], [5.449, 0.636, 6.813], [6.545, 5.991, 6.752], [6.047, 5.573, 11.978], [3.738, 6.014, 6.476], [5.057, 3.62, 8.227], [6.826, 3.674, 9.867], [7.717, 6.801, 5.996], [5.443, 2.107, 6.134], [2.614, 6.814, 5.643], [1.752, 9.341, 6.109], [2.732, 7.0, 10.161], [5.653, 4.68, 9.29], [9.348, 0.839, 7.452], [1.266, 7.563, 7.835], [6.851, 8.504, 10.957], [9.539, 5.99, 7.44], [3.376, 6.123, 8.061], [3.106, 8.292, 12.43], [8.121, 4.187, 10.658], [9.103, 8.836, 6.582], [4.055, 9.566, 12.169], [0.114, 1.633, 9.579], [10.342, 3.314, 7.481], [8.577, 3.058, 11.738], [5.335, 2.902, 13.175], [9.23, 7.217, 6.396], [3.102, 1.758, 11.734], [6.563, 8.402, 12.559], [5.068, 5.335, 10.664], [9.272, 4.514, 9.605], [0.442, 1.058, 11.06], [4.172, 0.146, 9.438], [2.322, 7.109, 11.691], [5.737, 4.507, 13.165], [7.611, 5.48, 11.516], [0.741, 7.359, 11.532], [0.168, 8.866, 11.668], [7.96, 9.428, 8.676], [1.51, 2.105, 11.728], [7.651, 0.495, 10.846], [6.523, 4.466, 6.185], [3.907, 4.44, 6.048], [3.986, 0.092, 6.293], [7.933, 9.497, 10.285], [1.427, 7.761, 6.219], [8.323, 10.082, 7.25], [5.828, 6.961, 12.738], [2.574, 5.746, 12.556], [5.176, 6.732, 6.285], [1.083, 5.178, 8.872], [6.45, 5.825, 8.403], [5.37, 0.556, 8.432], [8.463, 1.484, 20.007], [10.727, 9.458, 17.233], [8.642, 4.259, 22.374], [3.293, 0.398, 20.56], [10.391, 1.169, 16.844], [5.356, 6.213, 18.671], [8.642, 8.04, 23.753], [1.647, 6.793, 22.172], [5.142, 4.265, 22.384], [6.892, 5.376, 22.657], [5.14, 8.043, 23.759], [1.348, 0.926, 18.556], [6.892, 0.131, 22.666], [1.642, 4.264, 22.383], [10.392, 1.494, 24.146], [6.586, 3.833, 17.45], [3.391, 1.499, 24.153], [5.142, 2.795, 23.777], [6.892, 1.496, 24.143], [8.515, 6.605, 20.01], [8.696, 8.692, 17.285], [6.743, 5.352, 20.51], [3.392, 9.191, 24.19], [3.392, 3.943, 24.196], [1.932, 6.11, 17.885], [10.595, 9.052, 13.242], [10.388, 3.939, 24.195], [1.645, 9.518, 22.373], [5.134, 1.546, 22.19], [6.934, 0.196, 20.577], [3.39, 6.749, 24.137], [4.031, 4.043, 17.544], [8.64, 1.541, 22.188], [9.292, 8.345, 19.264], [1.633, 3.828, 19.281], [1.62, 8.173, 19.472], [9.164, 3.112, 19.097], [8.555, 4.095, 17.53], [4.073, 8.783, 16.735], [5.13, 6.794, 22.173], [9.155, 10.088, 14.079], [1.644, 8.041, 23.758], [6.894, 9.187, 24.185], [3.392, 0.137, 22.671], [8.642, 9.514, 22.367], [10.338, 5.763, 20.495], [1.702, 7.092, 14.806], [5.14, 9.518, 22.374], [10.88, 9.669, 19.26], [1.642, 2.794, 23.778], [2.082, 4.178, 17.339], [10.393, 6.744, 24.125], [2.025, 1.994, 20.093], [10.392, 5.375, 22.657], [3.392, 5.381, 22.662], [5.172, 1.06, 20.057], [6.561, 2.543, 19.737], [6.895, 3.941, 24.196], [8.977, 0.354, 18.409], [8.874, 2.474, 16.296], [6.89, 6.747, 24.124], [1.644, 1.546, 22.191], [8.642, 2.792, 23.774], [3.6, 5.705, 20.511], [10.367, 0.58, 20.629], [10.391, 9.184, 24.183], [8.358, 10.113, 15.942], [1.735, 6.206, 19.873], [10.393, 0.131, 22.666], [5.299, 0.357, 18.083], [8.64, 6.788, 22.17], [5.362, 4.118, 19.115], [10.025, 2.696, 14.007], [5.282, 4.594, 15.725], [10.629, 5.06, 14.023], [3.838, 2.939, 12.523], [1.965, 8.058, 16.862], [5.37, 7.018, 20.161], [10.595, 0.752, 14.936], [5.414, 2.568, 14.738], [9.344, 8.908, 10.774], [3.967, 2.724, 19.828], [7.994, 1.246, 13.705], [10.342, 5.024, 16.654], [2.774, 4.719, 15.224], [6.855, 1.395, 15.987], [5.146, 9.128, 17.93], [1.846, 5.62, 14.15], [9.597, 5.823, 15.367], [8.118, 5.096, 15.334], [6.688, 8.537, 17.492], [9.426, 7.487, 15.788], [1.104, 2.688, 16.494], [8.382, 6.049, 18.146]]}, "run_times": ["melt and quench of 2 cells with the learned potential PET-MAD, 64 runs (166 atoms): 2,355 to 5,177 s each on 4 vCPUs (AMD EPYC, Intel Xeon).", "r²SCAN relaxation, 128 runs (166 atoms): 123 to 894 s each on 16 vCPUs (AMD EPYC, Intel Xeon).", "HSE06 single point, 4 runs (166 atoms): 862 to 1,132 s each on 16 vCPUs (Intel Xeon)."]}